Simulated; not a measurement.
{"formula": "MnFeSiO4", "space_group": "Pnma", "property": "lattice thermal conductivity", "of": {"temperature_K": 600}, "method": {"name": "the phonons' Boltzmann equation with three-phonon, four-phonon and isotope scattering but none by spins, and wave-like tunnelling between branches, on forces from r²SCAN+U", "program": "The DFT code, phono3py 4.13 and FourPhonon 1.3, with our own scripts for the force constants", "known_error": "In our test of r²SCAN near 300 K on 7 crystals with such strongly damped phonons, it was typically a factor of 1.4 from the measured value, and mostly too low. None of those was a metal or a magnet, or held hydrogen."}, "notes": ["The crystal is taken as perfectly ordered, and any mixing of its elements on one kind of site, as in a solid solution, would usually lower the conductivity, and greatly if their masses differ widely.", "The conductivity is a mean over directions, for the perfect lattice as it is at 0 K, whether or not that survives to this temperature.", "The force constants were fitted to the forces in 50 randomly displaced supercells, with Born charges found by perturbation theory with PBEsol+U, on the crystal as relaxed in that, with a U of 3.5 eV on Fe and 3.9 eV on Mn.", "The forces are those of the antiferromagnetic state that was calculated, at 0 K. Heat that the spins carry is left out, and so is their scattering of phonons. That scattering would lower the lattice's part, above all where the spins are disordered. In our test at 300 K, MnF₂, MnO and MnTe, and NiO and Fe₂O₃ with a U, came out at 0.7 to 1.4 times their measured conductivities, but Cr₂O₃ at 3.4 times.", "The strongest bonds set the cubic forces' share, which says little of a loosely held atom.", "The carriers' medians are weighted by the heat that each mode carries, and that of the free path needn't be the product of the other two. These medians follow whichever modes still carry the heat, so more scattering can raise them.", "Branches are counted from the lowest at each wavevector.", "The phonons' mesh has 189 wavevectors, and a listed mode's share of the heat is that of all its equivalent wavevectors together. The modes nearest Γ also stand for the longer waves that the mesh misses, so their shares, and those of the lowest frequencies, depend on the mesh. The four-phonon rates are sampled at random, so the lifetime and share of a mode that is scattered mostly that way can be far off.", "Tunnelling between branches is in the conductivity, and is left out of the shares of the heat and of the medians.", "An element's sites are numbered in the order in which the structure lists them.", "The heat capacity and the diffusivity too are the vibrations' alone.", "Wavevectors q are in the reciprocal axes of the conventional cell.", "The remaining notes are on the crystal's structure and ground state.", "In our tests on oxides, the gap in r²SCAN with a U missed measured ones by 0.5 eV on average, and was about as often too wide as too narrow.", "r²SCAN+U can choose the wrong magnetic order, or give one to a crystal that really has none."], "caution": "Some of these results are doubtful; see the notes after them.", "values": {"conductivity_W_per_m_K": 2.2, "conductivity_by_axis_W_per_m_K": {"a": 1.4, "b": 2.7, "c": 2.6}, "isotopically_pure_conductivity_W_per_m_K": 2.2, "conductivity_in_100_nm_grains_W_per_m_K": 2.0, "conductivity_by_axis_within_one_100_nm_grain_W_per_m_K": {"a": 1.3, "b": 2.5, "c": 2.3}, "frequency_below_which_heat_is_carried_in_100_nm_grains_cm-1": {"50%": 84, "90%": 411}, "percent_of_heat_by_the_lowest_three_branches_in_100_nm_grains": 42, "lattice_thermal_diffusivity_mm2_per_s": 0.67, "isochoric_heat_capacity_MJ_per_m3_K": 3.32, "heat_carriers": {"median_free_path_nm": 6.1, "median_speed_km_per_s": 3.3, "median_lifetime_ps": 1.7, "percent_of_heat_capacity_that_carries_half_the_heat": 0.86}, "frequency_below_which_heat_is_carried_cm-1": {"50%": 76, "90%": 320}, "percent_of_heat_by_frequency_cm-1": {"0 to 100": 62, "100 to 200": 22, "200 to 300": 5, "300 to 400": 2, "400 to 500": 2, "500 to 600": 2, "600 to 700": 0, "700 to 800": 0, "800 to 900": 2, "over 900": 3}, "percent_of_heat_by_branch": {"1": 15, "2": 17, "3": 12, "4": 13, "5": 4, "6": 5, "7 to 84": 33}, "modes_that_carry_the_most_heat": [{"branch": 4, "at": "q = (0, 0, 1/9)", "equivalent_wavevectors": 2, "frequency_cm-1": 58, "speed_km_per_s": 7.5, "lifetime_ps": 8.1, "percent_of_heat": 6.4}, {"branch": 2, "at": "q = (0, 1/7, 1/9)", "equivalent_wavevectors": 4, "frequency_cm-1": 44, "speed_km_per_s": 4.0, "lifetime_ps": 12, "percent_of_heat": 4.9}, {"branch": 3, "at": "q = (1/3, 0, 1/9)", "equivalent_wavevectors": 4, "frequency_cm-1": 45, "speed_km_per_s": 3.4, "lifetime_ps": 9.0, "percent_of_heat": 3.4}, {"branch": 4, "at": "q = (1/3, 0, 0)", "equivalent_wavevectors": 2, "frequency_cm-1": 65, "speed_km_per_s": 5.5, "lifetime_ps": 4.1, "percent_of_heat": 2.7}, {"branch": 1, "at": "q = (1/3, 1/7, 1/9)", "equivalent_wavevectors": 8, "frequency_cm-1": 50, "speed_km_per_s": 3.1, "lifetime_ps": 4.9, "percent_of_heat": 2.6}, {"branch": 3, "at": "q = (0, 1/7, 0)", "equivalent_wavevectors": 2, "frequency_cm-1": 56, "speed_km_per_s": 7.0, "lifetime_ps": 3.0, "percent_of_heat": 2.1}, {"branch": 2, "at": "q = (0, 0, 1/9)", "equivalent_wavevectors": 2, "frequency_cm-1": 28, "speed_km_per_s": 3.6, "lifetime_ps": 11, "percent_of_heat": 2.1}, {"branch": 1, "at": "q = (1/3, 1/7, 0)", "equivalent_wavevectors": 4, "frequency_cm-1": 45, "speed_km_per_s": 3.4, "lifetime_ps": 5.4, "percent_of_heat": 2.0}], "heat_capacity_weighted_anharmonic_linewidth_percent_of_frequency": 6.7, "cubic_forces_at_classical_thermal_displacements_percent_of_harmonic": 20, "four_phonon_percent_of_heat_carrying_phonons_scattering": 18, "tunnelling_percent_of_conductivity": 31}, "structure": {"cell": {"a": 10.438, "b": 6.2, "c": 4.881}, "sites": [["Mn", "4a", 0, 0, 0], ["Fe", "4c", 0.2184, 0.25, 0.4817], ["Si", "4c", 0.3998, 0.25, 0.9311], ["O", "4c", 0.0451, 0.25, 0.7062], ["O", "4c", 0.4048, 0.25, 0.2627], ["O", "8d", 0.1686, 0.5387, 0.2912]], "relaxed_in": "r²SCAN+U (U = 1.7 eV on Mn and 2.5 eV on Fe)", "starting_structure": "a calculated one from the Materials Project"}, "ground_state": {"method": "r²SCAN+U", "program": "dft", "energy_above_hull_meV_per_atom": 8, "magnetic_order": "antiferromagnetic"}, "notes_on_the_results": {"notes": ["The conductivity would be 16% higher without four-phonon scattering, and unchanged in the relaxation-time approximation.", "Our own correction for the longest sound waves, which phono3py's mesh samples poorly, gives 10% of the conductivity.", "The grains' walls are taken to scatter every phonon. The conductivity in grains includes 0.69 W/(m K) of tunnelling, which was calculated again with the walls' scattering added to the modes' widths. The values by axis within one grain include tunnelling.", "Tunnelling isn't calculated again for the mean values without four-phonon scattering and with one isotope of each element, but is held at 0.69 W/(m K).", "By the fitted force constants, the lowest optical mode at Γ is 36 cm⁻¹, with 50% of its kinetic energy on Mn, 25% on O (17% on O3) and 16% on Fe; and the lowest mode of the waves that double the cell, at q = (1/2, 0, 0), is 34 cm⁻¹, moving the atoms mostly along b, with 36% of its kinetic energy on Mn, 31% on O (19% on O3), 20% on Fe and 12% on Si. Under 40 cm⁻¹ the fit can be off by tens of cm⁻¹, and can hide a weak instability. A mode can be low because its atoms are heavy, so these shares needn't show which atom is held most loosely.", "At 600 K its phonons are strongly damped. Heat then also shifts their frequencies, which is left out, and can change the value by a third or more.", "A separate calculation of its harmonic spectrum, by frozen waves, found no imaginary mode at its own wavevectors."]}, "run_times": {"this_property": ["Drawing of randomly displaced supercells: 3 s on 4 vCPUs (AMD EPYC).", "r²SCAN+U single point, 27 runs (spin-polarised): from 29 s (112 atoms, 2 k-points) to 3.3 min (140 atoms, 4 k-points) on 16 vCPUs, summing to 39 min.", "r²SCAN+U single point, 23 runs (spin-polarised): from 1.8 min to 14 min (both of those: 112 atoms, 3 k-points) on 4 vCPUs, summing to 2.0 h.", "r²SCAN+U single point, 4 runs (spin-polarised): from 5 s (84 atoms, 2×2×2 k-mesh) to 9 s (140 atoms, 6 k-points) on one H100 GPU, summing to 23 s.", "PBEsol+U single point, 3 runs (28 atoms, spin-polarised): from 17 s (36 k-points) to 3.5 min (120 k-points) on 4 vCPUs, summing to 6.0 min.", "PBEsol+U search for the lowest filling of the orbitals (28 atoms, 8 k-points, spin-polarised, light settings): 27 s on 4 vCPUs (Intel Xeon 6975P-C).", "PBEsol+U relaxation (28 atoms, 36 k-points, spin-polarised, 6 steps): 71 s on 4 vCPUs (Intel Xeon Platinum 8488C).", "PBEsol+U single point with band energies, 2 runs (28 atoms, 120 k-points, spin-polarised): 63 s (bands at 93 k-points) and 1.9 min (bands at 10 k-points) on 4 vCPUs.", "PBEsol+U DFPT permittivity and Born charges with their ground state (28 atoms, 48 k-points, 192-point k-mesh for the field's response in a reduced basis, spin-polarised): 3.5 min on one H100 GPU.", "phono3py and FourPhonon, phonon Boltzmann transport with three-phonon scattering and randomly sampled four-phonon processes, after a fit of force constants to given forces (28 atoms, 189 three-phonon q-points): 5.5 min on 16 vCPUs (Intel Xeon).", "Together these used 21 vCPU-hours and 3.9 min of an H100."]}}